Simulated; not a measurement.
{"formula": "Ni5GaSi", "space_group": "P4/mmm", "property": "magnetic moments under pressure", "method": {"name": "r²SCAN, from cells of slightly less and more volume with the shape and atoms relaxed, at 0 K", "program": "dft", "known_error": "In our tests of r²SCAN on three strongly magnetic metals, the net moment's fall with pressure was within 12% of the measured one in two of them, but three times too small in YFe₂, and in 29 crystals whose d ln m/d ln V was 1 or more, another meta-GGA found no magnetic order in half, and typically differed by a factor of two in the rest."}, "caution": "The crystal's structure or ground state is in some doubt; see the notes after the results.", "structure": {"cell": {"a": 3.627, "c": 6.127}, "sites": [["Ni", "1a", 0, 0, 0], ["Ni", "4i", 0, 0.5, 0.28], ["Ga", "1c", 0.5, 0.5, 0], ["Si", "1b", 0, 0, 0.5]], "relaxed_in": "r²SCAN", "starting_structure": "a calculated one from the Alexandria database"}, "values": {"log_moment_slope_with_log_volume": 3.02, "hydrostatic_bulk_modulus_GPa": 196}, "ground_state": {"method": "r²SCAN", "program": "dft", "energy_above_hull_meV_per_atom": 72, "magnetic_order": "ferromagnetic", "kind_of_order_is_decided_in_this_method": false}, "notes_on_the_results": {"notes": ["With 2% less and more volume (steps of 0.02 in ln V), and the shape and atoms relaxed, in the same magnetic order, the pressure changes by +4.11 and −3.74 GPa, which is a bulk modulus of 196 GPa. Each 1% of volume changes a by 0.34% and c by 0.31%.", "The integral of the spin density's size, which is 0.06 μB per atom, changes by −6.11% when squeezed and by +5.99% when stretched, so d ln m/d ln V is 3.02. The net moment changes by −0.015 and +0.015 μB per formula unit.", "The remaining notes are on the crystal's structure and ground state.", "The magnetic order is undecided, since the lowest states are too close to rank with confidence. DFT often gives a metal weak moments that the real one lacks, so this one's may not be real."]}, "run_times": {"this_property": ["r²SCAN relaxation in a fixed cell, 7 runs (7 atoms, 1,152 k-points, spin-polarised): from 6 s (1 step) to 30 s (3 steps) on 16 vCPUs, summing to 99 s."]}}